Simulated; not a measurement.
{"material": "amorphous Si₇₆Ga₂₄ oxide", "family": "optical oxide films and glasses", "design": {"base": "Si", "second": "Ga", "second_percent": 24, "third": null, "third_percent": 0, "fourth": null, "fourth_percent": 0}, "nominal_atomic_percent": {"Ga": 8.33, "O": 65.28, "Si": 26.39}, "method": "One cell of this glass, which learned potentials quenched from the melt and DFT then relaxed. One cell's values scatter about the glass's. Springs kept the hot anions from pairing. So fast a quench leaves more disorder than a real glass has, and the composition may really crystallise or unmix. VASP then calculated the cells in r²SCAN+rVV10 at one k-point, without spin. A cell counts as relaxed if no force is over 0.15 eV/Å. A learned potential proposes how the ions follow a strain or a field, and directions in which it slides are pinned. That can leave one cell's modulus a fifth too high. The moduli are Voigt's averages, an upper bound. Neighbours are counted within 1.32 times the cation's usual distance to its three nearest anions, and their means are over the cations. The mean bond length averages each kind of bond's median. The formation energy is from the elements' crystals and molecules, whose runs had their own cutoff and k-meshes, with no correction. The electrons' responses are plain r²SCAN's. The spectrum is of independent electrons on a finer mesh, with the empty bands raised by HSE06's shift. Tauc's line is fitted where α is 30,000 to 100,000 per cm, and no gap is given where it ends well below the cells' lowest transitions. The index is at 633 nm, from ε∞ in a finite field, with that spectrum's dispersion.", "check_against_measurements": {"summary": "Against measurements on dense films and bulk glasses of oxides and oxynitrides, this method's mean error, and its root-mean-square error in a change, were: density 1% low and 5% (45 cases); Young's modulus 18% low and 21% (29 cases); index 1% high and 3% (34 cases); dielectric constant κ 3% low and 37% (76 cases); Tauc gap 13% low and 23% (31 cases, and 1 with no value). Over amorphous materials of all sorts, they were 1% high and 2% for 50 bond lengths, and 1% high and 13% for 53 coordination numbers. No formation energy or thermal conductivity was compared.", "properties": {"density": {"bar": "met", "least_change_taken_as_resolved": "12%"}, "Young's modulus": {"bar": "missed, with an error in a change of 21% (23% among films), against a bar of 11% and 64% for predicting no change", "least_change_taken_as_resolved": "26%"}, "refractive index": {"bar": "missed, with an error in a change of 4.1% among films, against a bar of 3.5% and 19% for predicting no change", "least_change_taken_as_resolved": "7%"}, "dielectric constant κ": {"bar": "missed, with an error in a change of 37% (45% among films), against a bar of 15% and 90% for predicting no change", "least_change_taken_as_resolved": "57%"}, "Tauc gap": {"bar": "missed, with an error in a change of 23%, against a bar of 9% and 39% for predicting no change", "least_change_taken_as_resolved": "26%"}, "mean bond length": {"bar": "missed, with an error in a change of 2.7% among films, against a bar of 2% and 22% for predicting no change", "least_change_taken_as_resolved": "4%"}, "mean coordination number": {"bar": "missed, with an error in a change of 13% (15% among films), against a bar of 10% and 69% for predicting no change", "least_change_taken_as_resolved": "17%"}}}, "atoms_in_the_cell": {"Ga": 8, "O": 64, "Si": 26}, "density_g_per_cm3": 2.673, "youngs_modulus_gpa": 68.581, "mean_coordination": 4.029, "mean_bond_length_angstrom": 1.678, "formation_energy_ev_per_atom": -2.745, "static_dielectric_constant": 5.045, "refractive_index": 1.519, "tauc_gap_ev": 5.198, "bulk_modulus_gpa": 47.371, "shear_modulus_gpa": 27.243, "electronic_dielectric_constant": 2.277, "hse06_gap_between_levels_at_gamma_ev": 4.879, "failures": [], "structure_from_the_learned_potential": {"cubic_cell_side_angstrom": 11.299, "positions_angstrom": {"Ga": [[2.818, 7.327, 7.518], [11.167, 2.735, 5.124], [9.706, 8.983, 2.641], [8.768, 5.852, 9.121], [9.73, 9.302, 5.442], [11.181, 3.673, 7.682], [2.024, 5.351, 9.482], [5.569, 6.533, 8.608]], "O": [[4.468, 7.766, 7.899], [8.509, 0.351, 10.519], [8.079, 1.709, 5.671], [3.14, 5.426, 10.838], [0.355, 3.944, 2.534], [3.204, 8.061, 11.057], [10.5, 10.565, 2.774], [5.942, 0.805, 10.282], [1.089, 3.763, 6.203], [10.304, 2.297, 9.903], [5.308, 4.909, 7.864], [9.371, 4.107, 1.208], [2.469, 5.398, 7.677], [10.634, 8.247, 4.171], [11.247, 1.458, 1.605], [3.608, 3.183, 6.812], [1.322, 1.127, 9.893], [6.623, 8.279, 5.694], [8.035, 4.63, 10.224], [8.334, 9.225, 3.963], [7.407, 6.85, 8.094], [0.514, 8.31, 11.195], [1.123, 3.194, 0.232], [3.637, 0.388, 9.045], [3.729, 1.612, 0.13], [10.685, 6.043, 5.674], [0.309, 1.393, 4.088], [5.057, 2.861, 2.08], [6.832, 11.282, 1.323], [6.045, 2.403, 7.185], [8.034, 4.08, 6.828], [4.501, 6.629, 1.484], [7.225, 3.327, 3.62], [3.017, 5.242, 5.158], [2.473, 2.276, 2.315], [9.525, 8.056, 1.153], [6.597, 0.861, 3.779], [5.281, 5.077, 3.433], [11.143, 5.935, 0.691], [8.971, 8.52, 6.849], [6.833, 4.663, 1.358], [1.354, 0.054, 7.533], [10.101, 5.939, 3.082], [10.867, 1.955, 6.925], [5.814, 9.784, 3.436], [4.397, 0.383, 2.352], [0.972, 3.769, 9.172], [9.113, 1.494, 3.244], [4.509, 2.838, 9.275], [2.159, 7.691, 5.906], [10.574, 10.797, 5.925], [9.806, 7.032, 9.987], [8.307, 1.85, 8.308], [8.224, 6.232, 5.678], [9.981, 5.05, 7.774], [7.543, 2.421, 0.368], [6.456, 7.369, 3.203], [1.892, 9.824, 9.577], [3.879, 7.298, 3.885], [10.212, 0.026, 8.545], [5.475, 6.679, 10.396], [1.671, 7.241, 9.087], [1.262, 6.564, 3.749], [9.779, 3.829, 5.098]], "Si": [[11.01, 6.638, 4.238], [1.013, 2.67, 1.763], [10.514, 7.342, 0.091], [10.565, 0.83, 2.954], [7.961, 3.997, 0.395], [5.038, 6.608, 2.981], [2.586, 6.749, 4.668], [9.282, 5.039, 6.099], [2.606, 4.36, 6.413], [0.584, 2.495, 10.214], [7.189, 0.889, 0.013], [7.64, 2.548, 6.992], [4.921, 3.381, 7.795], [7.765, 7.488, 6.581], [6.108, 3.961, 2.632], [11.074, 0.31, 7.195], [5.912, 11.213, 2.694], [7.79, 1.884, 4.089], [9.293, 1.104, 9.326], [3.908, 1.798, 1.726], [10.552, 4.978, 1.866], [4.472, 1.404, 10.007], [4.115, 6.696, 11.234], [6.776, 8.667, 4.107], [2.075, 0.001, 8.99], [1.833, 8.389, 10.288]]}}, "structure_relaxed_by_dft": {"cubic_cell_side_angstrom": 11.283, "positions_angstrom": {"Ga": [[2.795, 7.318, 7.508], [11.159, 2.726, 5.103], [9.693, 8.954, 2.631], [8.752, 5.829, 9.093], [9.715, 9.286, 5.428], [11.154, 3.664, 7.658], [2.011, 5.336, 9.48], [5.562, 6.523, 8.587]], "O": [[4.453, 7.76, 7.881], [8.501, 0.339, 10.517], [8.08, 1.702, 5.667], [3.137, 5.406, 10.834], [0.345, 3.943, 2.544], [3.199, 8.04, 11.04], [10.473, 10.549, 2.738], [5.938, 0.819, 10.266], [1.091, 3.757, 6.185], [10.284, 2.292, 9.908], [5.306, 4.903, 7.823], [9.353, 4.101, 1.205], [2.476, 5.379, 7.673], [10.637, 8.243, 4.159], [11.232, 1.466, 1.587], [3.607, 3.169, 6.786], [1.322, 1.132, 9.882], [6.608, 8.268, 5.696], [8.013, 4.605, 10.197], [8.324, 9.206, 3.962], [7.399, 6.837, 8.08], [0.508, 8.301, 11.193], [1.127, 3.21, 0.234], [3.636, 0.387, 9.039], [3.725, 1.628, 0.135], [10.673, 6.04, 5.665], [0.327, 1.381, 4.067], [5.059, 2.864, 2.085], [6.819, 11.26, 1.327], [6.04, 2.39, 7.178], [8.024, 4.073, 6.819], [4.498, 6.618, 1.491], [7.226, 3.333, 3.622], [3.015, 5.244, 5.149], [2.472, 2.291, 2.323], [9.489, 8.031, 1.14], [6.595, 0.866, 3.775], [5.275, 5.074, 3.451], [11.13, 5.926, 0.693], [8.975, 8.491, 6.841], [6.819, 4.67, 1.357], [1.36, 0.058, 7.517], [10.071, 5.94, 3.08], [10.851, 1.947, 6.913], [5.806, 9.773, 3.441], [4.385, 0.391, 2.359], [0.957, 3.764, 9.155], [9.111, 1.501, 3.237], [4.492, 2.848, 9.256], [2.126, 7.681, 5.892], [10.553, 10.789, 5.907], [9.797, 7.007, 9.961], [8.302, 1.848, 8.306], [8.207, 6.221, 5.657], [9.965, 5.051, 7.755], [7.528, 2.413, 0.388], [6.457, 7.359, 3.199], [1.881, 9.809, 9.564], [3.881, 7.301, 3.891], [10.205, 0.019, 8.539], [5.469, 6.657, 10.38], [1.651, 7.222, 9.084], [1.263, 6.548, 3.724], [9.768, 3.822, 5.084]], "Si": [[10.999, 6.631, 4.227], [1.013, 2.679, 1.764], [10.492, 7.328, 0.084], [10.558, 0.827, 2.937], [7.941, 3.99, 0.395], [5.034, 6.602, 2.987], [2.577, 6.748, 4.656], [9.27, 5.032, 6.083], [2.605, 4.351, 6.398], [0.581, 2.5, 10.206], [7.181, 0.882, 0.019], [7.636, 2.537, 6.988], [4.915, 3.374, 7.773], [7.758, 7.474, 6.572], [6.107, 3.966, 2.637], [11.06, 0.307, 7.183], [5.901, 11.201, 2.696], [7.792, 1.889, 4.085], [9.284, 1.095, 9.324], [3.904, 1.809, 1.732], [10.527, 4.974, 1.868], [4.466, 1.414, 9.995], [4.113, 6.676, 11.225], [6.764, 8.655, 4.109], [2.073, 0.004, 8.979], [1.823, 8.376, 10.28]]}}, "run_times": ["melt and quench on the learned potential PET-MAD-S 1.6 (with VASP's single points, to correct its pressure), 6 runs (98 atoms): 6,916 to 8,238 s each on 4 vCPUs (AMD EPYC).", "r²SCAN+rVV10 relaxation in VASP, 6 runs (98 atoms): 669 to 1,645 s each on 16 vCPUs (AMD EPYC, Intel Xeon).", "r²SCAN response to a field in VASP, 4 runs (98 atoms): 1,512 to 1,990 s each on 16 vCPUs (AMD EPYC, Intel Xeon).", "r²SCAN+rVV10 force constants in VASP, 4 runs (98 atoms): 1,116 to 1,281 s each on 16 vCPUs (AMD EPYC).", "r²SCAN+rVV10 elastic constants in VASP, 6 runs (98 atoms): 1,374 to 2,326 s each on 16 vCPUs (AMD EPYC, Intel Xeon).", "HSE06 levels in VASP, 4 runs (98 atoms): 197 to 284 s each on 16 vCPUs (AMD EPYC, Intel Xeon).", "r²SCAN optical spectrum in VASP, 4 runs (98 atoms): 383 to 960 s each on 16 vCPUs (AMD EPYC, Intel Xeon)."]}